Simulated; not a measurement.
{"formula": "Li3AlN2", "space_group": "Ia-3", "property": "dielectric response", "method": {"name": "r²SCAN perturbation theory, at 0 K", "program": "dft", "known_error": "In our tests against measurements, in r²SCAN, electronic permittivities of main-group and closed-shell compounds were typically 4% too high (65 crystals), and static ones under 20 were 4% off (85, mostly measured at room temperature)."}, "notes": ["The indices and the reflectance, at normal incidence, hold well below the gap and above the vibrations, and the polarisability is by Clausius and Mossotti's relation.", "Tensors have x along a and y in the plane of a and b, and a Born tensor is that of the atom at its site's listed position, with a row for each direction of the field. An element's sites are numbered in the structure's order.", "The listed frequencies are harmonic, at Γ and transverse, with each degenerate set given once. Stability away from Γ wasn't calculated.", "The remaining notes are on the crystal's structure and ground state.", "The gap in r²SCAN is typically 20 to 30% too narrow, by our tests."], "values": {"static_permittivity": 9.01, "electronic_permittivity": 4.2, "ionic_permittivity": 4.81, "refractive_index": 2.05, "principal_refractive_indices": [2.049, 2.049, 2.049], "birefringence": 0.0, "reflectance_below_the_gap": 0.118, "electronic_polarisability_Å3_per_formula_unit": 6.45, "static_permittivity_tensor": [[9.01, 0, 0], [0, 9.01, 0], [0, 0, 9.01]], "electronic_permittivity_tensor": [[4.2, 0, 0], [0, 4.2, 0], [0, 0, 4.2]], "born_charges_e": [{"site": "Li", "mean": 0.85, "tensor": [[0.77, 0.03, 0.03], [0.03, 0.89, 0.05], [0.03, -0.01, 0.9]]}, {"site": "Al", "mean": 2.38, "tensor": [[2.38, 0.13, -0.1], [-0.1, 2.38, 0.13], [0.13, -0.1, 2.38]]}, {"site": "N1", "mean": -2.49, "tensor": [[-2.49, -0.43, -0.29], [-0.29, -2.49, -0.43], [-0.43, -0.29, -2.49]]}, {"site": "N2", "mean": -2.46, "tensor": [[-2.35, 0, 0], [0, -2.42, 0.31], [0, 0.44, -2.61]]}], "infrared_active_frequencies_cm-1": [227, 252, 322, 370, 401, 406, 418, 438, 459, 464, 499, 518, 570, 581, 593, 614, 660, 692, 808], "permittivity_that_each_adds": [0.01, 0.02, 0.0, 0.03, 0.0, 0.59, 0.32, 0.01, 0.0, 0.72, 0.8, 1.18, 0.03, 0.03, 0.05, 0.32, 0.5, 0.01, 0.19], "other_optical_frequencies_cm-1": [206, 239, 262, 266, 275, 278, 295, 329, 334, 335, 360, 396, 403, 407, 427, 438, 449, 463, 471, 485, 494, 504, 510, 528, 531, 550, 551, 564, 578, 590, 624, 630, 659, 665, 677, 708, 719, 757, 838], "highest_polar_longitudinal_frequency_cm-1": 860}, "structure": {"cell": {"a": 9.425}, "sites": [["Li", "48e", 0.1112, 0.1515, 0.3757], ["Al", "16c", 0.1154, 0.1154, 0.1154], ["N", "8a", 0, 0, 0], ["N", "24d", 0.217, 0, 0.25]], "relaxed_in": "r²SCAN", "starting_structure": "a measured one from the Crystallography Open Database"}, "ground_state": {"method": "r²SCAN", "program": "dft", "energy_above_hull_meV_per_atom": 0, "magnetic_order": "none"}, "notes_on_the_results": {"notes": ["Of the 4.81 that the ions add to the mean permittivity, 1.18 comes from the vibration at 518 cm⁻¹ (kinetic energy 56% Li and 37% N), 0.80 from that at 499 cm⁻¹ (65% Li and 31% N) and 0.72 from that at 464 cm⁻¹ (66% N and 24% Li). The lowest vibration that adds 0.1 or more is at 406 cm⁻¹ (62% Li and 34% N), and adds 0.59. The polar vibrations' mean frequency, weighted by what each adds and taken over inverse squares, is 499 cm⁻¹.", "The lowest optical vibration's kinetic energy is 57% Li, 32% Al and 11% N, and the highest one's 77% N, 13% Al and 10% Li.", "The structure's symmetry forbids piezoelectricity."]}, "run_times": {"this_property": ["r²SCAN DFPT Γ-point phonons, permittivity and Born charges with their ground state (48 atoms, 3×3×3 k-mesh, further k-points of its own for the field's response): 2.5 min on 4 vCPUs (Intel Xeon 6975P-C)."]}}